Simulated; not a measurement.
{"material": "amorphous W₆₁Co₃₉", "nominal_atomic_percent": {"Co": 39.0, "W": 61.0}, "how_its_cells_were_made": "The learned potential PET-OMat-S 1.0 cooled 6 melts of about 100 atoms (starting temperature 2500 to 2700 K) at 20 to 21 K/ps, with its pressure corrected to DFT's, to 45% of their starting temperature, and then to 300 K in a few ps. VASP, in r²SCAN at one k-point, with collinear spin from a ferromagnetic start, then relaxed each glass's atoms and volume at 0 K. So fast a quench leaves more disorder than a real glass has, and the composition may really crystallise or unmix.", "cell": "Number 4 of 6. One cell's values scatter about the glass's.", "atoms_in_the_cell": {"Co": 40, "W": 62}, "structure": {"method": "A learned potential's quench, relaxed in r²SCAN by VASP.", "cubic_cell_side_angstrom": 11.254, "positions_angstrom": {"Co": [[6.66, 8.14, 9.62], [3.35, 2.75, 1.83], [2.74, 9.11, 3.74], [1.95, 4.74, 1.42], [8.52, 0.43, 3.52], [9.2, 0.23, 1.08], [5.06, 6.07, 9.0], [5.29, 1.98, 0.56], [1.39, 4.17, 8.36], [4.55, 0.78, 2.47], [10.43, 1.81, 2.62], [6.74, 11.05, 1.61], [6.53, 2.12, 8.06], [10.87, 10.81, 2.99], [10.56, 9.3, 0.85], [2.07, 8.06, 9.81], [5.5, 6.46, 2.27], [5.57, 9.77, 6.25], [1.11, 2.31, 0.94], [7.88, 3.69, 9.28], [3.46, 8.73, 6.16], [4.8, 3.63, 5.55], [7.56, 7.34, 3.73], [3.81, 10.63, 7.91], [6.65, 5.96, 10.9], [10.77, 3.51, 4.69], [9.44, 1.57, 5.56], [4.36, 10.64, 4.47], [11.21, 2.69, 6.93], [8.43, 6.54, 6.05], [4.53, 1.27, 9.35], [7.76, 1.97, 1.78], [9.82, 0.1, 9.84], [9.27, 5.38, 4.12], [7.99, 8.8, 5.67], [2.56, 10.97, 5.89], [0.84, 9.59, 5.19], [6.93, 2.73, 5.78], [7.15, 3.6, 0.37], [1.68, 9.18, 7.66]], "W": [[5.5, 3.63, 9.85], [8.44, 3.09, 3.83], [2.11, 10.89, 9.52], [4.21, 8.37, 8.6], [4.57, 7.54, 11.2], [1.88, 7.16, 5.09], [4.49, 4.75, 0.84], [9.02, 7.65, 10.7], [10.15, 7.67, 4.61], [8.98, 1.53, 8.1], [2.91, 2.92, 10.41], [2.34, 1.69, 7.52], [5.66, 3.36, 2.82], [0.44, 1.84, 9.41], [0.01, 6.47, 9.18], [9.63, 2.43, 11.18], [0.6, 5.68, 3.5], [6.59, 9.73, 3.86], [3.46, 1.95, 4.45], [6.37, 7.61, 7.13], [2.89, 7.01, 2.11], [7.6, 5.22, 2.09], [9.81, 10.37, 5.23], [0.69, 1.21, 5.1], [7.19, 1.22, 10.42], [9.19, 5.12, 10.99], [4.85, 1.13, 6.61], [8.56, 6.17, 8.44], [2.12, 9.22, 0.63], [2.25, 6.49, 7.69], [4.31, 6.06, 6.23], [10.39, 4.18, 1.98], [3.84, 3.86, 7.84], [0.32, 0.18, 0.48], [6.51, 4.73, 7.41], [9.59, 6.95, 2.06], [3.57, 4.97, 3.64], [7.48, 0.12, 6.21], [4.8, 7.65, 4.24], [6.84, 8.24, 1.21], [11.09, 9.18, 9.72], [8.9, 4.01, 6.39], [4.49, 9.57, 2.06], [6.24, 1.15, 4.08], [11.2, 11.19, 7.41], [0.52, 4.25, 10.8], [6.29, 10.7, 8.52], [2.81, 5.66, 10.2], [8.65, 9.48, 8.1], [8.82, 9.42, 2.53], [5.13, 10.27, 10.81], [1.4, 3.06, 3.21], [6.57, 5.28, 4.69], [2.03, 0.14, 2.97], [0.51, 6.84, 0.54], [10.18, 4.0, 8.71], [2.0, 4.03, 5.76], [11.08, 5.54, 6.4], [3.12, 0.54, 0.5], [0.56, 8.55, 2.82], [8.02, 10.01, 10.82], [10.71, 8.26, 7.1]]}}, "density": {"method": "The volume that VASP's r²SCAN gave after the learned potential's quench.", "known_error": "Against 31 measured amorphous metals it was 3% high on average, and its root-mean-square error in a change was 9%.", "g_per_cm3": 16.0}}